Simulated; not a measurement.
{"formula": "SrTiNbIr2", "space_group": "I-4m2", "property": "electric field gradients and quadrupole couplings", "method": {"name": "r²SCAN", "program": "dft", "known_error": "These runs use's own PAW data, which differ from the ground state's."}, "notes": ["The gradients are for atoms at rest. Vzz is the tensor's principal value of largest size. A coupling is the size of eQVzz/h, for the isotope's tabulated quadrupole moment Q (Stone, IAEA, INDC(NDS)-0833, 2021).", "Spin–orbit coupling is left out, which can move the gradients at and beside Ir. In our tests it moved some heavy elements' by next to nothing, and Bi's in Bi₂Se₃ by over half."], "caution": "Some of these results are doubtful; see the notes after them.", "structure": {"cell": {"a": 4.419, "c": 10.622}, "sites": [["Sr", "2a", 0, 0, 0], ["Ti", "2c", 0, 0.5, 0.25], ["Nb", "2d", 0, 0.5, 0.75], ["Ir", "4e", 0, 0, 0.3754]], "relaxed_in": "r²SCAN", "starting_structure": "a calculated one from the Alexandria database"}, "values": {"sites": {"Sr": {"Vzz_1e21_V_per_m2": 4.71, "asymmetry": 0.0, "isotope": "87Sr", "quadrupole_coupling_size_MHz": 34.7, "highest_NQR_line_MHz": 5.79}, "Ti": {"Vzz_1e21_V_per_m2": 5.31, "asymmetry": 0.0, "isotope": "49Ti", "quadrupole_coupling_size_MHz": 31.7, "highest_NQR_line_MHz": 6.79}, "Nb": {"Vzz_1e21_V_per_m2": 9.75, "asymmetry": 0.0, "isotope": "93Nb", "quadrupole_coupling_size_MHz": 75.5, "highest_NQR_line_MHz": 12.6}, "Ir": {"Vzz_1e21_V_per_m2": -25.7, "asymmetry": 0.16, "Vzz_axis": "along c (towards a neighbouring Ir)", "isotope": "191Ir", "quadrupole_coupling_size_MHz": 507, "highest_NQR_line_MHz": 255}}}, "ground_state": {"method": "r²SCAN", "program": "dft", "energy_above_hull_meV_per_atom": 26, "magnetic_order": "none"}, "notes_on_the_results": {"notes": ["By Löwdin's projections in the DFT code, Ir's d orbitals hold 7.96 electrons, and dxy + dx²−y² − (dxz + dyz)/2 − dz² is +0.01, with z along the axis of Vzz. These counts move charge from anions to cations, so they compare only between sites with like neighbours, and to about 0.03 electron. A positive imbalance makes Vzz more positive, but uneven p orbitals, which aren't counted, often outweigh it.", "The gradient at Ir is less sure than the known error says.", "At Sr, Ti and Nb, a coarser mesh of k-points may change the gradient by up to a quarter, or by 0.04 × 10²¹ V/m² where it is small."]}, "run_times": {"this_property": ["r²SCAN single point with electric field gradients (5 atoms, 4,000 k-points): 97 s on 4 vCPUs (Intel Xeon).", "r²SCAN single point with electric field gradients on a coarser k-mesh as a check (5 atoms, 1,944 k-points): 45 s on 4 vCPUs (Intel Xeon).", "r²SCAN single point (5 atoms, 864 k-points): 21 s on 4 vCPUs (AMD EPYC).", "Together these used 11 vCPU-minutes."]}}